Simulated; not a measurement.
{"formula": "BaCeP2", "space_group": "R-3m", "property": "orbital make-up of the electronic states", "method": {"name": "r²SCAN+rVV10, with Löwdin's projections of the states", "program": "our DFT code", "known_error": "In our tests on 61 crystals, our DFT code and VASP agreed within 0.05 eV on a centre and 1 point on a share nine times in ten, but another choice of orbitals often changes a share by 10 to 60% of itself, and typically moves a centre by 0.1 eV, or by 0.3 for an early metal's d and 0.7 for a metal's p."}, "notes": ["Our DFT code projects the states on free atoms' orbitals, made orthogonal by Löwdin's method, and our own script averages over energy, so counts and shares are approximate.", "A shell's centre is the mean energy of the middle 80% of its filled states, over all its element's atoms, and its marks are the means around their 10% and 90% points. Its count includes its share of the bonds, so a formally empty shell has one too.", "Energies are from the valence-band top, and states are counted down to −12 eV, or −17 for Ba 5p, Ce 5d and P 3p. A shell may have gaps between its marks, so its centre is a mean and needn't be a level. Weight in a distant band can pull a mark far out, and the centre too.", "The shares of the highest filled and the lowest empty state are means over any states that are degenerate with them. Those within 0.3 eV can differ, since a flatter band nearby can outweigh that state.", "The rest of the states lies in shells that aren't named, such as most elements' outer s, or in no orbital, as between the atoms. Most metals' empty p shells aren't projected on, so their neighbours' counts and shares take in part of that weight.", "The empty d shell of Ba is projected on for the shares, and not for the counts.", "The d shells of Ba and Ce are wide enough to take in part of the neighbours' states, so their weight in the filled states can be too high.", "These states are calculated without spin–orbit coupling, which would split Ba 5p and Ce 4f.", "The remaining notes are on the crystal's structure and ground state.", "r²SCAN leaves the 4f electron of trivalent Ce at the Fermi level, which can make an insulator a metal. A partly filled 4f shell has several states in r²SCAN, and a calculation can end in one that is up to 0.1 eV per atom above the lowest."], "caution": "The crystal's structure or ground state is in some doubt; see the notes after the results.", "structure": {"cell": {"a": 4.275, "c": 21.767}, "sites": [["Ba", "3a", 0, 0, 0], ["Ce", "3b", 0, 0, 0.5], ["P", "6c", 0, 0, 0.2347]], "relaxed_in": "r²SCAN+rVV10", "starting_structure": "a calculated one from the Alexandria database"}, "values": {"filled_shells": {"Ba 5p": {"electrons_per_atom": 6.0, "centre_eV": -12.51, "lower_mark_eV": -12.9, "upper_mark_eV": -11.7}, "Ce 5d": {"electrons_per_atom": 2.3, "centre_eV": null, "lower_mark_eV": null, "upper_mark_eV": -0.6}, "Ce 4f": {"electrons_per_atom": 1.0, "centre_eV": -0.41, "lower_mark_eV": -1.2, "upper_mark_eV": -0.1}, "P 3p": {"electrons_per_atom": 4.1, "centre_eV": -1.05, "lower_mark_eV": -2.1, "upper_mark_eV": -0.3}}, "shares_within_0.3_eV_of_the_valence_band_top_percent": {"P 3p": 59, "Ce 4f": 27, "Ba 5d": 8, "Ce 5d": 3, "the rest": 3}, "shares_within_0.3_eV_of_the_conduction_band_bottom_percent": {"Ce 4f": 94, "Ba 5d": 3, "Ce 5d": 2, "P 3p": 1, "the rest": 1}, "shares_of_the_highest_filled_state_percent": {"P 3p": 50, "Ce 4f": 49, "the rest": 1}, "shares_of_the_lowest_empty_state_percent": {"Ce 4f": 96, "Ba 5d": 4, "the rest": 1}}, "ground_state": {"method": "r²SCAN+rVV10", "program": "our DFT code", "energy_above_hull_meV_per_atom": 36, "magnetic_order": "none"}, "notes_on_the_results": {"notes": ["Part of Ce 5d lies far down, among the s bands, which pull its lower mark down to −8.4 eV, and can pull its centre too, which comes out at −2.16 eV, so neither is given as a value.", "The highest energy at which Ba 5p holds most of the states is −12.21 eV, and the next band begins 2.85 eV above that.", "The remaining notes are on the crystal's structure and ground state.", "At its size, the gap in r²SCAN+rVV10 is typically 20 to 40% too narrow, by our tests, and can be under half the real one.", "Its Ce comes out tetravalent, with no moment, which is doubtful in a compound without N, O, F or Cl: in our tests Ce was trivalent in all 30 such compounds that had a gap and a measured structure, though most of their formulas ask for that. So the real crystal, if it exists, may have moments on Ce, and then a narrower gap or none, whatever the method's usual error."]}, "run_times": {"this_property": ["Our DFT code, r²SCAN+rVV10 single point with density of states, 2 runs (4 atoms, 8×8×8 k-mesh, 15×15×15 k-mesh for the density of states): 8 to 9 s each on 16 vCPUs (AMD EPYC).", "Of these, the runs added for the analysis of the shells (methods run: r²SCAN+rVV10) used 2.4 vCPU-minutes.", "Of these, the runs added for the analysis of the band edges (methods run: r²SCAN+rVV10) used 2.1 vCPU-minutes.", "A calculation may also rest on runs that weren't added for it."]}}